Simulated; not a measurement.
{"material": "amorphous Ti₀.₉B₀.₁O₁.₁₉N₀.₅₁ on 4H-SiC", "family": "amorphous insulators on GaN and silicon carbide", "design": {"channel": "4H-SiC", "host": "Ti", "guest": "B", "share": 0.1, "nitrogen": 0.3}, "what": "one periodic stack of amorphous Ti₀.₉B₀.₁O₁.₁₉N₀.₅₁ and 4H-SiC(0001), with two interfaces", "formula": "Ti36B4C120H24N24O54Si120", "method": "Quenched from the melt with the learned potential PET-MAD, and partly relaxed in r²SCAN with the channel's inner planes held. The barriers use this stack's line-up, HSE06 edges for the channel, and dielectric-dependent PBE0 edges for the vibrating glass. The channel is two mirrored halves, whose backs are capped with hydrogen and face each other across a gap.", "check_against_measurements": {"summary": "Barriers for holes were compared with 18 photoemission values from three groups, mostly of simple oxides on GaN. A change of insulator within one group's values was 0.63 eV off, against 1.03 eV for predicting no change, but among the metal oxides alone it was hardly better than predicting no change. Barriers for electrons failed the same check (1.6 eV off, no better than no change), and oxynitrides, the interface's own dipole and the other properties are unchecked.", "properties": {"barrier for holes": {"bar": "missed, with an error in a change of 0.63 eV, where 0.5 was allowed and predicting no change gives 1.03", "least_change_taken_as_resolved": "0.65 eV"}}, "failed": {"barrier for electrons": "an error in a change of 1.63 eV, against a bar of 0.50 and 1.60 for predicting no change"}}, "known_limit": "Against 12 measured cases on GaN and SiC, ten of this method's conduction edges were within about 0.8 eV, as often high as low. MgO's was about 3 eV too low, and that of an oxide of Al and Ti 1.5 eV too high. So a change in the barrier for electrons between insulators was no better than predicting none.", "caveats": ["By our own rule, a cell is partly crystallised if its cations' strongest Bragg peak is over half a perfect crystal's. Glassy ones have 0.15 to 0.4 of it, and some lie between.", "The hybrid's gaps of these glasses can miss those of real films by about 2 eV either way. Silica's is 9.9 eV against a measured 8.9 (Afanas'ev and Stesmans, 2000), and MgO's barriers on GaN are 2.3 eV for holes and 0.1 for electrons, against a measured 1.2 and 2.8 (Supardan and colleagues, 2019)."], "quench_ps": 13.8, "partly_crystallised": false, "strongest_bragg_peak_of_the_cations": 0.341, "barriers_ev": {"electrons": -0.93, "holes": 1.087}, "r2scan_gap_at_one_k_point_ev": 1.406, "largest_force_left_ev_angstrom": 0.223, "structure_from_learned_potential": {"lattice_angstrom": [[9.228, 5.328, 0.0], [-9.228, 5.328, 0.0], [0.0, 0.0, 45.273]], "sites_fractional": [["Si", 0.9993, 0.501, 0.6044], ["Si", 0.1704, 0.8378, 0.6052], ["Si", 0.0034, 0.0046, 0.6044], ["Si", 0.1731, 0.3402, 0.6051], ["Si", 0.3371, 0.6742, 0.6057], ["Si", 0.3363, 0.1718, 0.6039], ["Si", 0.5055, 0.5107, 0.6082], ["Si", 0.6695, 0.8377, 0.6074], ["Si", 0.5017, 0.0055, 0.6048], ["Si", 0.668, 0.3374, 0.6047], ["Si", 0.836, 0.6708, 0.6042], ["Si", 0.8382, 0.1692, 0.6064], ["C", 0.168, 0.669, 0.5919], ["C", 0.3353, 0.004, 0.5905], ["C", 0.1695, 0.1714, 0.591], ["C", 0.3391, 0.5079, 0.5921], ["C", 0.504, 0.8389, 0.5918], ["C", 0.5031, 0.3415, 0.592], ["C", 0.6695, 0.6724, 0.5919], ["C", 0.8344, 0.0021, 0.5919], ["C", 0.6707, 0.1706, 0.5918], ["C", 0.8341, 0.503, 0.5907], ["C", 0.0037, 0.8372, 0.5915], ["C", 0.0034, 0.3357, 0.5915], ["Si", 0.167, 0.6669, 0.5499], ["Si", 0.3336, 0.0005, 0.5494], ["Si", 0.167, 0.1675, 0.5495], ["Si", 0.3348, 0.5017, 0.5502], ["Si", 0.501, 0.8341, 0.5501], ["Si", 0.5007, 0.3356, 0.5501], ["Si", 0.6664, 0.6674, 0.5502], ["Si", 0.8327, 0.0, 0.5501], ["Si", 0.6675, 0.1671, 0.55], ["Si", 0.8331, 0.5002, 0.5494], ["Si", 0.0007, 0.834, 0.5497], ["Si", 0.0004, 0.3333, 0.5498], ["C", 0.1667, 0.5, 0.5359], ["C", 0.3333, 0.8333, 0.5359], ["C", 0.1667, 1.0, 0.5359], ["C", 0.3333, 0.3333, 0.5359], ["C", 0.5, 0.6667, 0.5359], ["C", 0.5, 0.1667, 0.5359], ["C", 0.6667, 0.5, 0.5359], ["C", 0.8333, 0.8333, 0.5359], ["C", 0.6667, 1.0, 0.5359], ["C", 0.8333, 0.3333, 0.5359], ["C", 0.0, 0.6667, 0.5359], ["C", 0.0, 0.1667, 0.5359], ["Si", 0.1667, 0.5, 0.4941], ["Si", 0.3333, 0.8333, 0.4941], ["Si", 0.1667, 1.0, 0.4941], ["Si", 0.3333, 0.3333, 0.4941], ["Si", 0.5, 0.6667, 0.4941], ["Si", 0.5, 0.1667, 0.4941], ["Si", 0.6667, 0.5, 0.4941], ["Si", 0.8333, 0.8333, 0.4941], ["Si", 0.6667, 1.0, 0.4941], ["Si", 0.8333, 0.3333, 0.4941], ["Si", 0.0, 0.6667, 0.4941], ["Si", 0.0, 0.1667, 0.4941], ["C", 0.1667, 0.6667, 0.4801], ["C", 0.3333, 0.0, 0.4801], ["C", 0.1667, 0.1667, 0.4801], ["C", 0.3333, 0.5, 0.4801], ["C", 0.5, 0.8333, 0.4801], ["C", 0.5, 0.3333, 0.4801], ["C", 0.6667, 0.6667, 0.4801], ["C", 0.8333, 0.0, 0.4801], ["C", 0.6667, 0.1667, 0.4801], ["C", 0.8333, 0.5, 0.4801], ["C", 0.0, 0.8333, 0.4801], ["C", 0.0, 0.3333, 0.4801], ["Si", 0.1667, 0.6667, 0.4385], ["Si", 0.3333, 0.0, 0.4385], ["Si", 0.1667, 0.1667, 0.4385], ["Si", 0.3333, 0.5, 0.4385], ["Si", 0.5, 0.8333, 0.4385], ["Si", 0.5, 0.3333, 0.4385], ["Si", 0.6667, 0.6667, 0.4385], ["Si", 0.8333, 0.0, 0.4385], ["Si", 0.6667, 0.1667, 0.4385], ["Si", 0.8333, 0.5, 0.4385], ["Si", 0.0, 0.8333, 0.4385], ["Si", 0.0, 0.3333, 0.4385], ["C", 1.0, 0.5, 0.4247], ["C", 0.1667, 0.8333, 0.4247], ["C", 0.0, 0.0, 0.4247], ["C", 0.1667, 0.3333, 0.4247], ["C", 0.3333, 0.6667, 0.4247], ["C", 0.3333, 0.1667, 0.4247], ["C", 0.5, 0.5, 0.4247], ["C", 0.6667, 0.8333, 0.4247], ["C", 0.5, 1.0, 0.4247], ["C", 0.6667, 0.3333, 0.4247], ["C", 0.8333, 0.6667, 0.4247], ["C", 0.8333, 0.1667, 0.4247], ["Si", 1.0, 0.5, 0.3829], ["Si", 0.1667, 0.8333, 0.3829], ["Si", 0.0, 0.0, 0.3829], ["Si", 0.1667, 0.3333, 0.3829], ["Si", 0.3333, 0.6667, 0.3829], ["Si", 0.3333, 0.1667, 0.3829], ["Si", 0.5, 0.5, 0.3829], ["Si", 0.6667, 0.8333, 0.3829], ["Si", 0.5, 1.0, 0.3829], ["Si", 0.6667, 0.3333, 0.3829], ["Si", 0.8333, 0.6667, 0.3829], ["Si", 0.8333, 0.1667, 0.3829], ["C", 0.1667, 0.6667, 0.3689], ["C", 0.3333, 0.0, 0.3689], ["C", 0.1667, 0.1667, 0.3689], ["C", 0.3333, 0.5, 0.3689], ["C", 0.5, 0.8333, 0.3689], ["C", 0.5, 0.3333, 0.3689], ["C", 0.6667, 0.6667, 0.3689], ["C", 0.8333, 0.0, 0.3689], ["C", 0.6667, 0.1667, 0.3689], ["C", 0.8333, 0.5, 0.3689], ["C", 0.0, 0.8333, 0.3689], ["C", 0.0, 0.3333, 0.3689], ["H", 0.1667, 0.6667, 0.3453], ["H", 0.3333, 0.0, 0.3453], ["H", 0.1667, 0.1667, 0.3453], ["H", 0.3333, 0.5, 0.3453], ["H", 0.5, 0.8333, 0.3453], ["H", 0.5, 0.3333, 0.3453], ["H", 0.6667, 0.6667, 0.3453], ["H", 0.8333, 0.0, 0.3453], ["H", 0.6667, 0.1667, 0.3453], ["H", 0.8333, 0.5, 0.3453], ["H", 0.0, 0.8333, 0.3453], ["H", 0.0, 0.3333, 0.3453], ["Si", 0.9985, 0.5039, 0.999], ["Si", 0.164, 0.8367, 0.0002], ["Si", 0.998, 0.0025, 0.9998], ["Si", 0.1632, 0.3326, 0.9996], ["Si", 0.3332, 0.6701, 0.0002], ["Si", 0.3312, 0.1701, 0.9998], ["Si", 0.4945, 0.4991, 0.9996], ["Si", 0.6611, 0.8371, 0.0007], ["Si", 0.5002, 0.0071, 0.9988], ["Si", 0.6664, 0.3361, 0.9995], ["Si", 0.8333, 0.6702, 0.0004], ["Si", 0.8312, 0.1702, 0.9992], ["C", 0.1655, 0.6693, 0.0132], ["C", 0.3324, 0.0029, 0.0132], ["C", 0.1647, 0.1682, 0.0143], ["C", 0.3297, 0.5006, 0.0138], ["C", 0.4974, 0.8386, 0.0144], ["C", 0.4996, 0.3357, 0.0136], ["C", 0.6631, 0.6684, 0.0125], ["C", 0.8304, 0.002, 0.0133], ["C", 0.666, 0.1698, 0.0139], ["C", 0.8318, 0.5024, 0.0139], ["C", 0.9983, 0.8365, 0.0145], ["C", 0.9986, 0.3362, 0.0132], ["Si", 0.1663, 0.667, 0.0553], ["Si", 0.3333, 0.0004, 0.0552], ["Si", 0.1664, 0.1669, 0.0556], ["Si", 0.3325, 0.4997, 0.0554], ["Si", 0.4996, 0.8348, 0.0557], ["Si", 0.5001, 0.3337, 0.0554], ["Si", 0.6659, 0.6667, 0.0552], ["Si", 0.8328, 0.0005, 0.0553], ["Si", 0.6666, 0.1671, 0.0554], ["Si", 0.8331, 0.5001, 0.0554], ["Si", 0.9999, 0.834, 0.0557], ["Si", 0.9997, 0.3338, 0.0551], ["C", 0.1667, 0.5, 0.0694], ["C", 0.3333, 0.8333, 0.0694], ["C", 0.1667, 1.0, 0.0694], ["C", 0.3333, 0.3333, 0.0694], ["C", 0.5, 0.6667, 0.0694], ["C", 0.5, 0.1667, 0.0694], ["C", 0.6667, 0.5, 0.0694], ["C", 0.8333, 0.8333, 0.0694], ["C", 0.6667, 1.0, 0.0694], ["C", 0.8333, 0.3333, 0.0694], ["C", 0.0, 0.6667, 0.0694], ["C", 0.0, 0.1667, 0.0694], ["Si", 0.1667, 0.5, 0.1112], ["Si", 0.3333, 0.8333, 0.1112], ["Si", 0.1667, 1.0, 0.1112], ["Si", 0.3333, 0.3333, 0.1112], ["Si", 0.5, 0.6667, 0.1112], ["Si", 0.5, 0.1667, 0.1112], ["Si", 0.6667, 0.5, 0.1112], ["Si", 0.8333, 0.8333, 0.1112], ["Si", 0.6667, 1.0, 0.1112], ["Si", 0.8333, 0.3333, 0.1112], ["Si", 0.0, 0.6667, 0.1112], ["Si", 0.0, 0.1667, 0.1112], ["C", 0.1667, 0.6667, 0.1252], ["C", 0.3333, 0.0, 0.1252], ["C", 0.1667, 0.1667, 0.1252], ["C", 0.3333, 0.5, 0.1252], ["C", 0.5, 0.8333, 0.1252], ["C", 0.5, 0.3333, 0.1252], ["C", 0.6667, 0.6667, 0.1252], ["C", 0.8333, 0.0, 0.1252], ["C", 0.6667, 0.1667, 0.1252], ["C", 0.8333, 0.5, 0.1252], ["C", 0.0, 0.8333, 0.1252], ["C", 0.0, 0.3333, 0.1252], ["Si", 0.1667, 0.6667, 0.1669], ["Si", 0.3333, 0.0, 0.1669], ["Si", 0.1667, 0.1667, 0.1669], ["Si", 0.3333, 0.5, 0.1669], ["Si", 0.5, 0.8333, 0.1669], ["Si", 0.5, 0.3333, 0.1669], ["Si", 0.6667, 0.6667, 0.1669], ["Si", 0.8333, 0.0, 0.1669], ["Si", 0.6667, 0.1667, 0.1669], ["Si", 0.8333, 0.5, 0.1669], ["Si", 0.0, 0.8333, 0.1669], ["Si", 0.0, 0.3333, 0.1669], ["C", 1.0, 0.5, 0.1806], ["C", 0.1667, 0.8333, 0.1806], ["C", 0.0, 0.0, 0.1806], ["C", 0.1667, 0.3333, 0.1806], ["C", 0.3333, 0.6667, 0.1806], ["C", 0.3333, 0.1667, 0.1806], ["C", 0.5, 0.5, 0.1806], ["C", 0.6667, 0.8333, 0.1806], ["C", 0.5, 1.0, 0.1806], ["C", 0.6667, 0.3333, 0.1806], ["C", 0.8333, 0.6667, 0.1806], ["C", 0.8333, 0.1667, 0.1806], ["Si", 1.0, 0.5, 0.2225], ["Si", 0.1667, 0.8333, 0.2225], ["Si", 0.0, 0.0, 0.2225], ["Si", 0.1667, 0.3333, 0.2225], ["Si", 0.3333, 0.6667, 0.2225], ["Si", 0.3333, 0.1667, 0.2225], ["Si", 0.5, 0.5, 0.2225], ["Si", 0.6667, 0.8333, 0.2225], ["Si", 0.5, 1.0, 0.2225], ["Si", 0.6667, 0.3333, 0.2225], ["Si", 0.8333, 0.6667, 0.2225], ["Si", 0.8333, 0.1667, 0.2225], ["C", 0.1667, 0.6667, 0.2364], ["C", 0.3333, 0.0, 0.2364], ["C", 0.1667, 0.1667, 0.2364], ["C", 0.3333, 0.5, 0.2364], ["C", 0.5, 0.8333, 0.2364], ["C", 0.5, 0.3333, 0.2364], ["C", 0.6667, 0.6667, 0.2364], ["C", 0.8333, 0.0, 0.2364], ["C", 0.6667, 0.1667, 0.2364], ["C", 0.8333, 0.5, 0.2364], ["C", 0.0, 0.8333, 0.2364], ["C", 0.0, 0.3333, 0.2364], ["H", 0.1667, 0.6667, 0.26], ["H", 0.3333, 0.0, 0.26], ["H", 0.1667, 0.1667, 0.26], ["H", 0.3333, 0.5, 0.26], ["H", 0.5, 0.8333, 0.26], ["H", 0.5, 0.3333, 0.26], ["H", 0.6667, 0.6667, 0.26], ["H", 0.8333, 0.0, 0.26], ["H", 0.6667, 0.1667, 0.26], ["H", 0.8333, 0.5, 0.26], ["H", 0.0, 0.8333, 0.26], ["H", 0.0, 0.3333, 0.26], ["O", 0.446, 0.1764, 0.8571], ["Ti", 0.8114, 0.8656, 0.7273], ["Ti", 0.4894, 0.6805, 0.667], ["Ti", 0.6565, 0.1863, 0.77], ["N", 0.7807, 0.2227, 0.7376], ["O", 0.6505, 0.7872, 0.7572], ["O", 0.3731, 0.0346, 0.6893], ["O", 0.4231, 0.9051, 0.8605], ["O", 0.9227, 0.7859, 0.7454], ["O", 0.1558, 0.166, 0.9158], ["Ti", 0.4617, 0.6125, 0.7315], ["Ti", 0.977, 0.6683, 0.9393], ["Ti", 0.1541, 0.3891, 0.8777], ["N", 0.331, 0.1742, 0.9618], ["N", 0.9783, 0.5815, 0.7406], ["N", 0.0009, 0.0137, 0.9621], ["O", 0.4528, 0.3161, 0.913], ["O", 0.8273, 0.5206, 0.9159], ["O", 0.6657, 0.8352, 0.644], ["B", 0.3507, 0.7652, 0.7122], ["N", 0.4988, 0.8174, 0.9197], ["O", 0.7892, 0.1719, 0.7935], ["O", 0.9077, 0.6958, 0.8654], ["O", 0.2793, 0.5617, 0.8567], ["O", 0.8478, 0.6772, 0.9645], ["Ti", 0.7547, 0.535, 0.8788], ["O", 0.7651, 0.5247, 0.6951], ["N", 0.1605, 0.8417, 0.7577], ["N", 0.4207, 0.3129, 0.6922], ["N", 0.3575, 0.6851, 0.9628], ["N", 0.8501, 0.1749, 0.645], ["Ti", 0.3323, 0.7539, 0.838], ["O", 0.4872, 0.0087, 0.6409], ["O", 0.4718, 0.4821, 0.9634], ["N", 0.6658, 0.1828, 0.9129], ["Ti", 0.4365, 0.3011, 0.7326], ["O", 0.9706, 0.261, 0.8536], ["N", 0.6865, 0.1068, 0.8491], ["Ti", 0.3409, 0.8641, 0.7656], ["O", 0.1866, 0.8417, 0.6411], ["O", 0.0232, 0.8352, 0.9152], ["N", 0.0823, 0.0124, 0.7994], ["O", 0.5667, 0.237, 0.8015], ["O", 0.7716, 0.3906, 0.8626], ["O", 0.1565, 0.7263, 0.844], ["Ti", 0.3346, 0.3508, 0.9384], ["Ti", 0.1216, 0.5364, 0.722], ["B", 0.4994, 0.7762, 0.9501], ["O", 0.7768, 0.0196, 0.7041], ["O", 0.278, 0.1501, 0.7491], ["B", 0.0183, 0.7296, 0.7478], ["O", 0.3986, 0.902, 0.8051], ["N", 0.4804, 0.8558, 0.6961], ["O", 0.694, 0.6017, 0.7977], ["O", 0.1554, 0.9856, 0.8643], ["O", 0.1936, 0.3532, 0.6407], ["O", 0.1554, 0.6949, 0.9066], ["Ti", 0.3357, 0.8778, 0.6666], ["O", 0.6664, 0.3294, 0.6413], ["Ti", 0.6225, 0.0557, 0.7107], ["N", 0.3205, 0.0362, 0.9125], ["Ti", 0.4788, 0.1684, 0.934], ["Ti", 0.8158, 0.4215, 0.7228], ["N", 0.9879, 0.5111, 0.9611], ["Ti", 0.4218, 0.4932, 0.847], ["O", 0.6229, 0.3393, 0.7493], ["N", 0.2707, 0.3216, 0.8656], ["O", 0.4903, 0.6905, 0.8194], ["O", 0.004, 0.0129, 0.6402], ["O", 0.1502, 0.8392, 0.9638], ["N", 0.3378, 0.7091, 0.7429], ["Ti", 0.9639, 0.2242, 0.7251], ["Ti", 0.5049, 0.0766, 0.8362], ["O", 0.6698, 0.3297, 0.9631], ["Ti", 0.6666, 0.0208, 0.9312], ["Ti", 0.7468, 0.6578, 0.6746], ["Ti", 0.4792, 0.2058, 0.6685], ["O", 0.3524, 0.6991, 0.6422], ["O", 0.5118, 0.0268, 0.9624], ["Ti", 0.3004, 0.6669, 0.9221], ["O", 0.878, 0.8521, 0.6897], ["N", 0.8333, 0.1775, 0.9608], ["Ti", 0.8406, 0.3302, 0.6617], ["O", 0.9626, 0.3366, 0.9072], ["O", 0.8344, 0.6693, 0.6402], ["Ti", 0.6551, 0.7514, 0.7983], ["N", 0.3296, 0.5295, 0.6982], ["O", 0.5101, 0.0243, 0.7483], ["N", 0.4647, 0.4658, 0.7536], ["N", 0.8129, 0.9242, 0.817], ["Ti", 0.8007, 0.2519, 0.8794], ["O", 0.9546, 0.0414, 0.7437], ["O", 0.103, 0.3801, 0.7441], ["Ti", 0.8358, 0.1205, 0.8277], ["Ti", 0.1608, 0.9991, 0.9383], ["Ti", 0.2657, 0.351, 0.6773], ["Ti", 0.8395, 0.3472, 0.9402], ["Ti", 0.9856, 0.1444, 0.9384], ["O", 0.2204, 0.7227, 0.6976], ["Ti", 0.1039, 0.9966, 0.7603], ["O", 0.6571, 0.2161, 0.6886], ["O", 0.3466, 0.1792, 0.6398], ["O", 0.62, 0.6931, 0.7026], ["Ti", 0.9167, 0.0563, 0.6696], ["O", 0.4227, 0.3959, 0.8136], ["O", 0.5878, 0.5404, 0.8666], ["B", 0.9498, 0.9623, 0.8091], ["O", 0.6363, 0.8411, 0.964], ["O", 0.8259, 0.0374, 0.913], ["N", 0.0683, 0.2026, 0.6911], ["O", 0.2715, 0.4776, 0.9136], ["Ti", 0.295, 0.1537, 0.8815], ["N", 0.9578, 0.3985, 0.6989], ["O", 0.1598, 0.3186, 0.9632], ["Ti", 0.5584, 0.4168, 0.7887], ["N", 0.5148, 0.5441, 0.6466], ["O", 0.9743, 0.4843, 0.6401], ["Ti", 0.0988, 0.8018, 0.8767]]}, "structure_after_r2scan": {"lattice_angstrom": [[9.228, 5.328, 0.0], [-9.228, 5.328, 0.0], [0.0, 0.0, 45.273]], "sites_fractional": [["Si", 0.9993, 0.499, 0.6044], ["Si", 0.1695, 0.8328, 0.6056], ["Si", 0.0009, 0.9996, 0.605], ["Si", 0.1673, 0.3317, 0.6053], ["Si", 0.3363, 0.6693, 0.6058], ["Si", 0.3353, 0.1682, 0.605], ["Si", 0.4988, 0.5012, 0.6068], ["Si", 0.6671, 0.8318, 0.6057], ["Si", 0.5003, 0.0005, 0.6046], ["Si", 0.6671, 0.3322, 0.605], ["Si", 0.8321, 0.6646, 0.6048], ["Si", 0.8364, 0.1683, 0.6056], ["C", 0.1679, 0.666, 0.592], ["C", 0.3335, 0.0007, 0.5913], ["C", 0.168, 0.1659, 0.5913], ["C", 0.3327, 0.5006, 0.5922], ["C", 0.5017, 0.8345, 0.5915], ["C", 0.5018, 0.3356, 0.592], ["C", 0.6663, 0.6657, 0.5916], ["C", 0.8334, 0.9993, 0.592], ["C", 0.668, 0.1662, 0.5916], ["C", 0.8327, 0.4991, 0.591], ["C", 0.0013, 0.8323, 0.5925], ["C", 0.0024, 0.3339, 0.5911], ["Si", 0.1671, 0.6663, 0.5499], ["Si", 0.3331, 0.0001, 0.5497], ["Si", 0.1669, 0.1664, 0.5497], ["Si", 0.3331, 0.5002, 0.5501], ["Si", 0.5004, 0.8335, 0.5498], ["Si", 0.5006, 0.3343, 0.55], ["Si", 0.6661, 0.666, 0.5499], ["Si", 0.8329, 0.9998, 0.55], ["Si", 0.667, 0.1663, 0.5498], ["Si", 0.8327, 0.4995, 0.5495], ["Si", 0.0004, 0.8332, 0.55], ["Si", 0.0005, 0.3334, 0.5497], ["C", 0.1667, 0.5, 0.5359], ["C", 0.3333, 0.8333, 0.5359], ["C", 0.1667, 1.0, 0.5359], ["C", 0.3333, 0.3333, 0.5359], ["C", 0.5, 0.6667, 0.5359], ["C", 0.5, 0.1667, 0.5359], ["C", 0.6667, 0.5, 0.5359], ["C", 0.8333, 0.8333, 0.5359], ["C", 0.6667, 1.0, 0.5359], ["C", 0.8333, 0.3333, 0.5359], ["C", 0.0, 0.6667, 0.5359], ["C", 0.0, 0.1667, 0.5359], ["Si", 0.1667, 0.5, 0.4941], ["Si", 0.3333, 0.8333, 0.4941], ["Si", 0.1667, 1.0, 0.4941], ["Si", 0.3333, 0.3333, 0.4941], ["Si", 0.5, 0.6667, 0.4941], ["Si", 0.5, 0.1667, 0.4941], ["Si", 0.6667, 0.5, 0.4941], ["Si", 0.8333, 0.8333, 0.4941], ["Si", 0.6667, 1.0, 0.4941], ["Si", 0.8333, 0.3333, 0.4941], ["Si", 0.0, 0.6667, 0.4941], ["Si", 0.0, 0.1667, 0.4941], ["C", 0.1667, 0.6667, 0.4801], ["C", 0.3333, 0.0, 0.4801], ["C", 0.1667, 0.1667, 0.4801], ["C", 0.3333, 0.5, 0.4801], ["C", 0.5, 0.8333, 0.4801], ["C", 0.5, 0.3333, 0.4801], ["C", 0.6667, 0.6667, 0.4801], ["C", 0.8333, 0.0, 0.4801], ["C", 0.6667, 0.1667, 0.4801], ["C", 0.8333, 0.5, 0.4801], ["C", 0.0, 0.8333, 0.4801], ["C", 0.0, 0.3333, 0.4801], ["Si", 0.1667, 0.6667, 0.4385], ["Si", 0.3333, 0.0, 0.4385], ["Si", 0.1667, 0.1667, 0.4385], ["Si", 0.3333, 0.5, 0.4385], ["Si", 0.5, 0.8333, 0.4385], ["Si", 0.5, 0.3333, 0.4385], ["Si", 0.6667, 0.6667, 0.4385], ["Si", 0.8333, 0.0, 0.4385], ["Si", 0.6667, 0.1667, 0.4385], ["Si", 0.8333, 0.5, 0.4385], ["Si", 0.0, 0.8333, 0.4385], ["Si", 0.0, 0.3333, 0.4385], ["C", 1.0, 0.5, 0.4247], ["C", 0.1667, 0.8333, 0.4247], ["C", 0.0, 0.0, 0.4247], ["C", 0.1667, 0.3333, 0.4247], ["C", 0.3333, 0.6667, 0.4247], ["C", 0.3333, 0.1667, 0.4247], ["C", 0.5, 0.5, 0.4247], ["C", 0.6667, 0.8333, 0.4247], ["C", 0.5, 1.0, 0.4247], ["C", 0.6667, 0.3333, 0.4247], ["C", 0.8333, 0.6667, 0.4247], ["C", 0.8333, 0.1667, 0.4247], ["Si", 1.0, 0.5, 0.3829], ["Si", 0.1667, 0.8333, 0.3829], ["Si", 0.0, 0.0, 0.3829], ["Si", 0.1667, 0.3333, 0.3829], ["Si", 0.3333, 0.6667, 0.3829], ["Si", 0.3333, 0.1667, 0.3829], ["Si", 0.5, 0.5, 0.3829], ["Si", 0.6667, 0.8333, 0.3829], ["Si", 0.5, 1.0, 0.3829], ["Si", 0.6667, 0.3333, 0.3829], ["Si", 0.8333, 0.6667, 0.3829], ["Si", 0.8333, 0.1667, 0.3829], ["C", 0.1667, 0.6667, 0.3689], ["C", 0.3333, 0.0, 0.3689], ["C", 0.1667, 0.1667, 0.3689], ["C", 0.3333, 0.5, 0.3689], ["C", 0.5, 0.8333, 0.3689], ["C", 0.5, 0.3333, 0.3689], ["C", 0.6667, 0.6667, 0.3689], ["C", 0.8333, 0.0, 0.3689], ["C", 0.6667, 0.1667, 0.3689], ["C", 0.8333, 0.5, 0.3689], ["C", 0.0, 0.8333, 0.3689], ["C", 0.0, 0.3333, 0.3689], ["H", 0.1667, 0.6667, 0.3453], ["H", 0.3333, 0.0, 0.3453], ["H", 0.1667, 0.1667, 0.3453], ["H", 0.3333, 0.5, 0.3453], ["H", 0.5, 0.8333, 0.3453], ["H", 0.5, 0.3333, 0.3453], ["H", 0.6667, 0.6667, 0.3453], ["H", 0.8333, 0.0, 0.3453], ["H", 0.6667, 0.1667, 0.3453], ["H", 0.8333, 0.5, 0.3453], ["H", 0.0, 0.8333, 0.3453], ["H", 0.0, 0.3333, 0.3453], ["Si", 0.9992, 0.5009, 0.9997], ["Si", 0.1644, 0.8338, 0.0003], ["Si", 0.9992, 0.9997, 0.9997], ["Si", 0.1649, 0.3301, 0.9995], ["Si", 0.3342, 0.6663, 0.0002], ["Si", 0.3321, 0.1664, 0.9999], ["Si", 0.4952, 0.4952, 0.9997], ["Si", 0.6625, 0.834, 0.0013], ["Si", 0.5013, 0.0033, 0.9995], ["Si", 0.6677, 0.3326, 0.9998], ["Si", 0.8337, 0.667, 0.0005], ["Si", 0.8325, 0.1666, 0.9996], ["C", 0.167, 0.6673, 0.0132], ["C", 0.3329, 0.9996, 0.0133], ["C", 0.1658, 0.1659, 0.0142], ["C", 0.3309, 0.4978, 0.0137], ["C", 0.4981, 0.8351, 0.0145], ["C", 0.5006, 0.3326, 0.0135], ["C", 0.6638, 0.6654, 0.0124], ["C", 0.8317, 0.999, 0.0134], ["C", 0.6671, 0.1669, 0.0141], ["C", 0.8322, 0.5, 0.0141], ["C", 0.9988, 0.8338, 0.0144], ["C", 0.0, 0.3335, 0.0133], ["Si", 0.1667, 0.6667, 0.0553], ["Si", 0.3333, 0.9999, 0.0553], ["Si", 0.1665, 0.1664, 0.0555], ["Si", 0.3325, 0.4991, 0.0554], ["Si", 0.4995, 0.8341, 0.0558], ["Si", 0.5001, 0.3331, 0.0554], ["Si", 0.6659, 0.666, 0.0552], ["Si", 0.8331, 1.0, 0.0554], ["Si", 0.6669, 0.1666, 0.0555], ["Si", 0.833, 0.4996, 0.0555], ["Si", 0.9999, 0.8337, 0.0557], ["Si", 1.0, 0.3334, 0.0552], ["C", 0.1667, 0.5, 0.0694], ["C", 0.3333, 0.8333, 0.0694], ["C", 0.1667, 1.0, 0.0694], ["C", 0.3333, 0.3333, 0.0694], ["C", 0.5, 0.6667, 0.0694], ["C", 0.5, 0.1667, 0.0694], ["C", 0.6667, 0.5, 0.0694], ["C", 0.8333, 0.8333, 0.0694], ["C", 0.6667, 1.0, 0.0694], ["C", 0.8333, 0.3333, 0.0694], ["C", 0.0, 0.6667, 0.0694], ["C", 0.0, 0.1667, 0.0694], ["Si", 0.1667, 0.5, 0.1112], ["Si", 0.3333, 0.8333, 0.1112], ["Si", 0.1667, 1.0, 0.1112], ["Si", 0.3333, 0.3333, 0.1112], ["Si", 0.5, 0.6667, 0.1112], ["Si", 0.5, 0.1667, 0.1112], ["Si", 0.6667, 0.5, 0.1112], ["Si", 0.8333, 0.8333, 0.1112], ["Si", 0.6667, 1.0, 0.1112], ["Si", 0.8333, 0.3333, 0.1112], ["Si", 0.0, 0.6667, 0.1112], ["Si", 0.0, 0.1667, 0.1112], ["C", 0.1667, 0.6667, 0.1252], ["C", 0.3333, 0.0, 0.1252], ["C", 0.1667, 0.1667, 0.1252], ["C", 0.3333, 0.5, 0.1252], ["C", 0.5, 0.8333, 0.1252], ["C", 0.5, 0.3333, 0.1252], ["C", 0.6667, 0.6667, 0.1252], ["C", 0.8333, 0.0, 0.1252], ["C", 0.6667, 0.1667, 0.1252], ["C", 0.8333, 0.5, 0.1252], ["C", 0.0, 0.8333, 0.1252], ["C", 0.0, 0.3333, 0.1252], ["Si", 0.1667, 0.6667, 0.1669], ["Si", 0.3333, 0.0, 0.1669], ["Si", 0.1667, 0.1667, 0.1669], ["Si", 0.3333, 0.5, 0.1669], ["Si", 0.5, 0.8333, 0.1669], ["Si", 0.5, 0.3333, 0.1669], ["Si", 0.6667, 0.6667, 0.1669], ["Si", 0.8333, 0.0, 0.1669], ["Si", 0.6667, 0.1667, 0.1669], ["Si", 0.8333, 0.5, 0.1669], ["Si", 0.0, 0.8333, 0.1669], ["Si", 0.0, 0.3333, 0.1669], ["C", 1.0, 0.5, 0.1806], ["C", 0.1667, 0.8333, 0.1806], ["C", 0.0, 0.0, 0.1806], ["C", 0.1667, 0.3333, 0.1806], ["C", 0.3333, 0.6667, 0.1806], ["C", 0.3333, 0.1667, 0.1806], ["C", 0.5, 0.5, 0.1806], ["C", 0.6667, 0.8333, 0.1806], ["C", 0.5, 1.0, 0.1806], ["C", 0.6667, 0.3333, 0.1806], ["C", 0.8333, 0.6667, 0.1806], ["C", 0.8333, 0.1667, 0.1806], ["Si", 1.0, 0.5, 0.2225], ["Si", 0.1667, 0.8333, 0.2225], ["Si", 0.0, 0.0, 0.2225], ["Si", 0.1667, 0.3333, 0.2225], ["Si", 0.3333, 0.6667, 0.2225], ["Si", 0.3333, 0.1667, 0.2225], ["Si", 0.5, 0.5, 0.2225], ["Si", 0.6667, 0.8333, 0.2225], ["Si", 0.5, 1.0, 0.2225], ["Si", 0.6667, 0.3333, 0.2225], ["Si", 0.8333, 0.6667, 0.2225], ["Si", 0.8333, 0.1667, 0.2225], ["C", 0.1667, 0.6667, 0.2364], ["C", 0.3333, 0.0, 0.2364], ["C", 0.1667, 0.1667, 0.2364], ["C", 0.3333, 0.5, 0.2364], ["C", 0.5, 0.8333, 0.2364], ["C", 0.5, 0.3333, 0.2364], ["C", 0.6667, 0.6667, 0.2364], ["C", 0.8333, 0.0, 0.2364], ["C", 0.6667, 0.1667, 0.2364], ["C", 0.8333, 0.5, 0.2364], ["C", 0.0, 0.8333, 0.2364], ["C", 0.0, 0.3333, 0.2364], ["H", 0.1667, 0.6667, 0.26], ["H", 0.3333, 0.0, 0.26], ["H", 0.1667, 0.1667, 0.26], ["H", 0.3333, 0.5, 0.26], ["H", 0.5, 0.8333, 0.26], ["H", 0.5, 0.3333, 0.26], ["H", 0.6667, 0.6667, 0.26], ["H", 0.8333, 0.0, 0.26], ["H", 0.6667, 0.1667, 0.26], ["H", 0.8333, 0.5, 0.26], ["H", 0.0, 0.8333, 0.26], ["H", 0.0, 0.3333, 0.26], ["O", 0.4731, 0.1459, 0.8575], ["Ti", 0.8653, 0.835, 0.7309], ["Ti", 0.5089, 0.6744, 0.6649], ["Ti", 0.6998, 0.1591, 0.7705], ["N", 0.8268, 0.204, 0.7388], ["O", 0.6994, 0.7588, 0.757], ["O", 0.3661, 0.0088, 0.6883], ["O", 0.4451, 0.873, 0.8609], ["O", 0.9651, 0.7593, 0.7519], ["O", 0.1607, 0.1614, 0.9153], ["Ti", 0.5004, 0.5905, 0.7307], ["Ti", 0.98, 0.665, 0.9403], ["Ti", 0.1855, 0.3651, 0.8759], ["N", 0.3322, 0.1654, 0.9617], ["N", 0.0231, 0.5589, 0.741], ["N", 0.0055, 0.0118, 0.9616], ["O", 0.4622, 0.3035, 0.9136], ["O", 0.8377, 0.51, 0.916], ["O", 0.6562, 0.8152, 0.6419], ["B", 0.3922, 0.7541, 0.7124], ["N", 0.5055, 0.8069, 0.92], ["O", 0.8187, 0.1304, 0.7955], ["O", 0.9259, 0.6726, 0.8642], ["O", 0.3043, 0.5338, 0.8529], ["O", 0.8487, 0.6723, 0.9644], ["Ti", 0.7776, 0.5072, 0.8772], ["O", 0.8007, 0.4804, 0.6939], ["N", 0.2071, 0.8208, 0.7576], ["N", 0.464, 0.3043, 0.6923], ["N", 0.3612, 0.6763, 0.9627], ["N", 0.8568, 0.1896, 0.6436], ["Ti", 0.3461, 0.7257, 0.8379], ["O", 0.4882, 0.0023, 0.641], ["O", 0.4735, 0.474, 0.9635], ["N", 0.6714, 0.1719, 0.9136], ["Ti", 0.482, 0.2839, 0.7325], ["O", 0.9968, 0.2285, 0.8564], ["N", 0.7111, 0.071, 0.8512], ["Ti", 0.3891, 0.8437, 0.7653], ["O", 0.1884, 0.8303, 0.6417], ["O", 0.0321, 0.8257, 0.9142], ["N", 0.1238, 0.9878, 0.8005], ["O", 0.604, 0.2073, 0.8022], ["O", 0.8033, 0.3635, 0.864], ["O", 0.1771, 0.7076, 0.8447], ["Ti", 0.3428, 0.3408, 0.9379], ["Ti", 0.158, 0.5083, 0.7186], ["B", 0.5036, 0.7683, 0.9505], ["O", 0.8458, 0.0376, 0.6982], ["O", 0.3327, 0.1306, 0.7516], ["B", 0.0645, 0.705, 0.7497], ["O", 0.4311, 0.8707, 0.8055], ["N", 0.5171, 0.85, 0.6959], ["O", 0.7304, 0.5626, 0.7992], ["O", 0.1755, 0.9678, 0.864], ["O", 0.1635, 0.3138, 0.6417], ["O", 0.166, 0.6841, 0.9071], ["Ti", 0.3351, 0.8548, 0.6663], ["O", 0.6684, 0.3193, 0.6417], ["Ti", 0.6783, 0.0421, 0.709], ["N", 0.3294, 0.0231, 0.9136], ["Ti", 0.4844, 0.1589, 0.9356], ["Ti", 0.8565, 0.398, 0.7255], ["N", 0.9904, 0.5063, 0.9616], ["Ti", 0.4517, 0.4684, 0.8433], ["O", 0.6661, 0.3186, 0.7505], ["N", 0.3014, 0.3001, 0.8639], ["O", 0.5338, 0.6591, 0.8175], ["O", 0.0012, 0.0085, 0.6413], ["O", 0.1488, 0.8344, 0.9639], ["N", 0.388, 0.6946, 0.7425], ["Ti", 0.0147, 0.1982, 0.7256], ["Ti", 0.5351, 0.0451, 0.837], ["O", 0.6737, 0.3232, 0.9634], ["Ti", 0.6727, 0.0129, 0.9319], ["Ti", 0.7898, 0.6351, 0.6795], ["Ti", 0.4886, 0.1757, 0.6675], ["O", 0.3562, 0.6911, 0.6425], ["O", 0.5132, 0.0193, 0.9629], ["Ti", 0.3113, 0.6557, 0.9217], ["O", 0.9308, 0.7948, 0.6967], ["N", 0.8378, 0.1705, 0.9611], ["Ti", 0.8494, 0.3398, 0.663], ["O", 0.9732, 0.3256, 0.9104], ["O", 0.8269, 0.6571, 0.6409], ["Ti", 0.7003, 0.7191, 0.7988], ["N", 0.3628, 0.5157, 0.6981], ["O", 0.5586, 0.0016, 0.7487], ["N", 0.5052, 0.4451, 0.7527], ["N", 0.8531, 0.8932, 0.8186], ["Ti", 0.8196, 0.2184, 0.8831], ["O", 0.0049, 0.0173, 0.7432], ["O", 0.1435, 0.3651, 0.7434], ["Ti", 0.8633, 0.0849, 0.8308], ["Ti", 0.1624, 0.9953, 0.9372], ["Ti", 0.3241, 0.3507, 0.674], ["Ti", 0.8465, 0.3453, 0.9406], ["Ti", 0.9945, 0.1482, 0.9386], ["O", 0.2574, 0.7074, 0.6987], ["Ti", 0.1563, 0.9773, 0.7619], ["O", 0.6657, 0.1849, 0.6897], ["O", 0.3512, 0.181, 0.6413], ["O", 0.6544, 0.6698, 0.7001], ["Ti", 0.9971, 0.1462, 0.6636], ["O", 0.4469, 0.3582, 0.8116], ["O", 0.6101, 0.508, 0.8641], ["B", 0.991, 0.9345, 0.8107], ["O", 0.6403, 0.838, 0.9645], ["O", 0.8316, 0.0421, 0.9111], ["N", 0.139, 0.2132, 0.694], ["O", 0.2895, 0.4666, 0.9119], ["Ti", 0.3235, 0.1344, 0.8799], ["N", 0.9884, 0.3743, 0.6974], ["O", 0.163, 0.3153, 0.9629], ["Ti", 0.5928, 0.38, 0.7897], ["N", 0.4808, 0.5097, 0.6449], ["O", 0.9796, 0.489, 0.6403], ["Ti", 0.1124, 0.7837, 0.8769]]}, "definitions": "The barrier for holes is the channel's valence edge less the insulator's, and that for electrons is the insulator's conduction edge less the channel's. By our own rule, the glass's valence edge passes over one filled level for every 20 anions, which in oxides usually puts it 0.2 to 0.7 eV under the highest, and with nitrogen can put it further. Its conduction edge passes over up to as many empty levels that are spread over fewer than ten atoms.", "run_times": ["r²SCAN and HSE06 on the channel's crystal (8 atoms): 8 s on 16 vCPUs (Intel Xeon).", "melt, quench and vibrations of the glass with PET-MAD, 6 runs (108 atoms): 790 to 1,838 s each on 4 vCPUs (AMD EPYC, Intel Xeon).", "r²SCAN relaxation of the glass in the DFT code, 6 runs (108 atoms): 291 to 974 s each on 16 vCPUs (AMD EPYC, Intel Xeon).", "levels of the glass in the DFT code, once with HSE06 and twice with dielectric-dependent PBE0, 6 runs (108 atoms): 263 to 928 s each on 16 vCPUs (AMD EPYC, Intel Xeon).", "melt and quench of the insulator on the channel with PET-MAD, 10 runs (286 atoms): 912 to 1,858 s each on 16 vCPUs (AMD EPYC, Intel Xeon).", "r²SCAN relaxation of the stack in the DFT code, 10 runs (382 atoms): 251 to 550 s each on 16 vCPUs (AMD EPYC, Intel Xeon)."]}